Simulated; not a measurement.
{"formula": "BiBO3", "space_group": "P2_1/c", "property": "Bader charges", "method": {"name": "r²SCAN, with Bader's analysis of the density", "program": "our DFT code", "known_error": "In our tests on over 100 crystals, our DFT code's and VASP's mean charges of an element differed by 0.01 e in the median, and by about 0.3 e at most, in perchlorates, where our DFT code's match a calculation with all the electrons."}, "notes": ["A Bader charge is not an oxidation state: in a salt it's usually smaller, and in an alloy it also counts how the atoms share the space.", "Our own script averages the atoms' charges, and gives any maximum of the density on a bond between two like atoms of a non-metal or metalloid to those atoms.", "The values leave out spin–orbit coupling.", "The remaining notes are on the crystal's structure and ground state.", "With spin–orbit coupling a gap in r²SCAN is usually too narrow, so it needn't be nearer the real one than the gap without."], "structure": {"cell": {"a": 6.616, "b": 5.052, "c": 8.32, "beta": 109.25}, "sites": [["Bi", "4e", 0.2414, 0.2395, 0.1237], ["B", "4e", 0.2895, 0.7472, 0.8878], ["O", "4e", 0.1651, 0.6229, 0.4663], ["O", "4e", 0.2614, 0.0223, 0.363], ["O", "4e", 0.4296, 0.615, 0.3282]], "relaxed_in": "r²SCAN", "starting_structure": "a measured one from the Crystallography Open Database"}, "values": {"mean_charges_e": {"Bi": 2.05, "B": 2.41, "O": -1.49}, "mean_basin_volumes_Å3": {"Bi": 19.0, "B": 1.6, "O": 15.0}}, "ground_state": {"method": "r²SCAN", "program": "our DFT code", "energy_above_hull_meV_per_atom": 0, "magnetic_order": "none"}, "notes_on_the_results": {"notes": ["The remaining notes are on the crystal's structure and ground state.", "Without spin–orbit coupling, a wide gap in r²SCAN of an oxide of Bi is typically within about 10% of the measured edge of absorption."]}, "run_times": {"this_property": ["Our DFT code, r²SCAN single point with Bader charges (20 atoms, 150 k-points): 8 s on 16 vCPUs (AMD EPYC)."]}}